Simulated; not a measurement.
{"property": "binding energies and charge levels of a defect pair", "host": "zinc-blende InP", "formula": "InP", "space_group": "F-43m", "defect": "S on a site of P next to an interstitial H", "symbol": "S_P–H_i", "method": "The defects' values and the gaps are calculated by DFT, and not measured. The main ones are the hybrid HSE06's, with r²SCAN's beside them where those were obtained. The program is the DFT code, a plane-wave PAW code, at 420 eV, with one mean-value k-point in each supercell. In every functional the cell is held at r²SCAN's lattice, and the host's sites and the distances between them are r²SCAN's. At each charge r²SCAN relaxed many starts in the small cell (sites, bonds made or broken, spins and random moves), and the best of those in the main cell. HSE06 then relaxed the best few at the charges that might be stable, with further starts where a carrier might settle on one atom. In the main cell the lowest states' energies add r²SCAN's change from that k-point to a 2×2×2 mesh. Charged cells have Kumagai and Oba's correction (Phys. Rev. B 89, 195205), by our own code, with the static permittivity. Band edges are the perfect crystal's in the same functional, a hybrid's from a coarse mesh plus r²SCAN's change to a fine one, and they aren't shifted to the measured gap. As a check of the size, r²SCAN's lowest structures were relaxed again in the large cell. There is no spin–orbit coupling, dispersion term or vibrational energy. Each run's spin is collinear and fixed. Open shells with no net spin were tried only on dangling bonds in a covalent crystal, or where some moments had turned over by themselves. Holes on separate anions were mostly tried only with parallel spins, so their net spin is undecided.", "known_error": "Against 60 measured levels of pairs, most of them in Si and none a deep one in an oxide, this method's HSE06 missed by 0.09 eV on average and by at most 0.42, so close levels or spins may be in the wrong order, and 14 of the 60 came out metastable or at or beyond a band's edge. Against 18 measured binding energies HSE06 missed by 0.21 eV on average and by at most 0.74, nearly always binding too strongly. Other functionals' values weren't checked against measurements. Levels in wide-gap oxides and nitrides are probably less sure, since they move with the share of exact exchange. The large cell moved about 95% of r²SCAN's levels and bindings by 0.09 eV or less, though it tends to move a layered host's further. Searching 61 defects again, with three times the random moves, found a lower state in HSE06 for 5 of them, by 0.2 to 0.5 eV, and at 7 of 183 stable charges.", "definitions": "The two parts are nearest neighbours of their kinds of site, and an interstitial lies beside its partner or on an atom beside it. A binding energy is the separate parts' energy less the pair's, so it's positive where they attract. At a fixed charge the parts share it in the cheapest way that their counted states allow, which may leave a hole (h⁺) or an electron (e⁻) to the crystal. At a given Fermi level each has its own stable charge, and electrons come and go at that level. A neutral defect is the lowest of its neutral state and its charged ones with their carriers given to the crystal, at the band's edge or self-trapped. Each charge has the lowest sites, shape and spin that were found for it, so a level may join states on unlike sites. Levels are thermodynamic. Stable charges, structures and unlabelled values are HSE06's. A level at or just beyond an edge is of a localised state, and may lie inside the real gap, above all where HSE06's is too narrow. Another functional's values are for the same charges, from its own valence band, and may lie outside its own gap. They're left out where no such state was obtained in it, or its lowest isn't counted. A state isn't counted if a carrier has over 30% of its weight spread on the far half of the atoms, so shallow, hydrogen-like levels are missing, and such a donor or acceptor shows as charged across the gap. Nor is one in which the host breaks down at an extreme charge, by joining its anions with more holes than the parts bring or by further atoms leaving their sites, though most that have a milder charge's shape do count, as do most pairs with v_O at +2. Such states weren't searched in full. A state's energy is its cell's less the perfect cell's, with its electrons exchanged at the valence band's top and no reservoir for its atoms. Its nearest atoms are in Å from its middle. An atom's moment is the spin in its share of the cell, which can be a neighbour's dangling bond's. A small v is a vacancy.", "notes_with_values_in_HSE06_unless_they_name_another_method": [], "band_gap_eV": {"HSE06": 1.35, "r2SCAN": 1.03}, "binding_energies": {"at_fixed_charge": [{"reaction": "S_P(+1) + H_i(+1) → S_P–H_i(+2)", "binding_eV": {"HSE06": -0.41, "r2SCAN": -0.4, "r2SCAN_in_the_large_cell": -0.4}}, {"reaction": "S_P(+1) + H_i(-1) → S_P–H_i(0)", "binding_eV": {"HSE06": 0.58, "r2SCAN": 0.59, "r2SCAN_in_the_large_cell": 0.59}}], "by_fermi_level_in_HSE06": [{"fermi_level": "the valence band's top", "reaction": "S_P(+1) + H_i(+1) → S_P–H_i(+2)", "binding_eV": {"HSE06": -0.41}}, {"fermi_level": "mid-gap", "reaction": "S_P(+1) + H_i(+1) → S_P–H_i(+2)", "binding_eV": {"HSE06": -0.41}}, {"fermi_level": "the conduction band's bottom", "reaction": "S_P(+1) + H_i(-1) → S_P–H_i(0)", "binding_eV": {"HSE06": 0.58}}], "between_neutral_defects_in_HSE06": {"binding_eV": {"HSE06": 0.63}, "with_their_carriers_in_the_crystal": ["S_P(+1)", "H_i(+1)"]}}, "stable_charges_in_HSE06": [2, 0], "charge_transition_levels": [{"transition": "(+2/0)", "above_valence_band_eV": {"HSE06": 0.83, "r2SCAN": 0.54, "r2SCAN_in_the_large_cell": 0.54}, "below_conduction_band_in_HSE06_eV": 0.52}], "levels_of_metastable_charges_between": [{"transition": "(+2/+1)", "above_valence_band_eV": {"HSE06": 1.19, "r2SCAN": 0.88}, "below_conduction_band_in_HSE06_eV": 0.16}, {"transition": "(+1/0)", "above_valence_band_eV": {"HSE06": 0.48, "r2SCAN": 0.2}, "below_conduction_band_in_HSE06_eV": 0.87}], "parts_alone": {"S_P": {"stable_charges_in_HSE06": [1], "charge_transition_levels": []}, "H_i": {"stable_charges_in_HSE06": [1, -1], "charge_transition_levels": [{"transition": "(+1/-1)", "above_valence_band_eV": {"HSE06": 1.33, "r2SCAN": 1.03, "r2SCAN_in_the_large_cell": 1.03}, "below_conduction_band_in_HSE06_eV": 0.03}], "levels_of_metastable_charges_between": [{"transition": "(0/-1)", "above_valence_band_eV": {"HSE06": 1.02, "r2SCAN": 0.75, "r2SCAN_in_the_large_cell": 0.75}, "below_conduction_band_in_HSE06_eV": 0.33}]}}, "states": [{"method": "HSE06, with r²SCAN's change to the finer mesh in its energy", "charge": 2, "stable_for_fermi_levels_eV": [0.0, 0.83], "net_spin_μB": 0, "structure": "One S lies on a 4-fold site of P, with 4 In at 2.54 to 2.70 Å. One H lies between the sites, with 1 P at 1.42 Å. Those two atoms are 3.40 Å apart. Of the host's other atoms, these have drawn apart: P–In from 2.56 to 3.58 Å.", "energy_eV": {"HSE06": -163.211}, "of_which_Kumagai_Oba_correction_eV": 0.363, "nearest_atoms": ["S -0.28 1.19 -1.18", "H 0.28 -1.19 1.18", "P -0.51 -2.02 2.03", "In 1.63 0.01 0.00", "In 1.27 2.74 -2.74", "In -1.84 2.71 0.41", "In -1.84 -0.41 -2.70", "In -1.85 -3.39 0.30", "In -1.85 -0.30 3.39", "In 1.24 -3.37 3.38", "P 2.72 -1.85 -1.23", "P 2.72 1.23 1.85"], "next_state_found": {"method": "HSE06, with r²SCAN's change to the finer mesh in its energy", "higher_by_eV": {"HSE06": 0.04}, "net_spin_μB": 0, "structure": "One S lies on a 4-fold site of P, with 4 In at 2.64 to 2.67 Å and 1 H at 2.92 Å. One H lies between the sites, with 1 P at 1.42 Å. Those two atoms are 2.92 Å apart. Of the host's other atoms, these have drawn apart: In–P from 2.56 to 3.44 Å."}}, {"method": "HSE06, with r²SCAN's change to the finer mesh in its energy", "charge": 1, "stable_for_fermi_levels_eV": null, "net_spin_μB": 1, "structure": "One S lies on a 4-fold site of P, with 4 In at 2.62 to 2.67 Å and 1 H at 2.83 Å. One H lies between the sites, with 1 P at 1.45 Å. Those two atoms are 2.83 Å apart. Its largest moments, in μB, are 0.37 on In and 0.10 on H.", "energy_eV": {"HSE06": -162.019}, "of_which_Kumagai_Oba_correction_eV": 0.094}, {"method": "HSE06, with r²SCAN's change to the finer mesh in its energy", "charge": 0, "stable_for_fermi_levels_eV": [0.83, 1.35], "net_spin_μB": 0, "structure": "One H lies between the sites, with 1 In at 1.86 Å. One S lies on a 4-fold site of P, with 4 In at 2.57 to 3.31 Å. Those two atoms are 5.17 Å apart.", "energy_eV": {"HSE06": -161.542}, "of_which_Kumagai_Oba_correction_eV": 0, "nearest_atoms": ["H 1.49 1.49 -1.49", "S -1.49 -1.49 1.49", "In 0.42 0.42 -0.42", "In 0.02 2.93 -2.93", "In 2.93 0.02 -2.93", "In 2.93 2.93 -0.02", "In -0.01 -2.98 2.98", "In -2.98 -2.98 0.01", "In -2.98 -0.01 2.98", "P 1.47 1.47 -4.46", "P 1.47 4.46 -1.47", "P 4.46 1.47 -1.47", "P 1.51 -1.58 -1.51", "P -1.58 1.51 -1.51", "P 1.51 1.51 1.58"], "next_state_found": {"method": "HSE06", "higher_by_eV": {"HSE06": 0.41}, "net_spin_μB": 0, "structure": "One S lies between the sites, with 1 H at 2.32 Å and 3 In at 2.52 Å. One H lies between the sites, with 1 In at 1.70 Å. A 4-fold site of P is empty, 1.24 Å from the S and 1.08 Å from the H. Those two atoms are 2.32 Å apart."}}], "search": {"charges_tried": [-2, -1, 0, 1, 2, 3, 4], "r2SCAN_relaxations_in_the_small_cell": 430, "r2SCAN_relaxations_in_the_main_cell": 37, "HSE06_relaxations": 11}, "host_crystal": {"lattice": "relaxed in r²SCAN", "primitive_cell_Å": ["2.9536 -2.9536 0.0000", "-2.9536 0.0000 -2.9536", "2.9536 2.9536 0.0000"], "atoms_Å": ["In 0.0000 0.0000 0.0000", "P 1.4768 -1.4768 -1.4768"], "static_permittivity_in_r2SCAN_xx_yy_zz": [12.7, 12.7, 12.7], "supercells": {"small": {"atoms": 64, "nearest_image_Å": 11.8}, "main": {"atoms": 216, "nearest_image_Å": 17.7, "matrix": [[-3, -6, -3], [-3, 0, 3], [-3, 0, -3]], "k_point": [0.23, -0.23, -0.25]}, "large": {"atoms": 512, "nearest_image_Å": 23.6}}}, "run_times": ["search of many r²SCAN relaxations, four at a time, in the small cell, 11 runs (64 to 65 atoms): 807 to 2,110 s each on 16 vCPUs (AMD EPYC).", "r²SCAN relaxation, in the main cell, 38 runs: 4 to 19 s each on one H100.", "HSE06 band edges, in the primitive cell (2 atoms): 10 s on 32 vCPUs (AMD EPYC).", "r²SCAN band edges, in the primitive cell, 2 runs (2 atoms): 5 to 24 s each on 32 vCPUs (AMD EPYC).", "HSE06 relaxation, in the main cell, 12 runs: 12 to 37 s each on one H100.", "r²SCAN single point, in the main cell on 2×2×2 k-points, 22 runs: 8 to 16 s each on one H100.", "r²SCAN single point, in the main cell, 7 runs: 4 to 7 s each on one H100.", "r²SCAN relaxation, in the large cell, 3 runs: 12 to 23 s each on one H100."]}